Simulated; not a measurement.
{"formula": "Al5Sb3Po3", "space_group": "Pmm2", "property": "effective masses", "method": {"name": "r²SCAN+rVV10 without spin–orbit coupling or phonons, as the bare bands' conductivity masses, averaged over each edge's carriers at 300 K", "program": "The DFT code and BoltzTraP2 26.3.1", "known_error": "Without spin–orbit coupling, masses in compounds of Tl, Pb, Bi, Po or At can be far off, and in our tests on two lead chalcogenides were about four times the measured ones or more."}, "notes": ["A carrier's mass is the harmonic mean over directions.", "The distance to the next band is the least at one k-point, among the states within 0.1 eV of the edge.", "Spin–orbit coupling on its heavy atoms can change the masses markedly.", "Values are capped at 50 mₑ. A heavier mass is only rough, and the interpolation's noise can make it far too light.", "Coordinates of k are in the reciprocal axes of the conventional cell.", "The remaining notes are on the crystal's structure and ground state.", "Nearly all the compounds of Po from which the hull is built are copies of like elements' compounds, so a missing competing phase is likelier than usual.", "The ground state's two gaps alone don't show whether spin–orbit coupling has inverted the bands.", "Without spin–orbit coupling, the gap in r²SCAN+rVV10 of a compound of Pb, Bi or Po can be far wider than the real one, as it is in PbTe and Bi₂Te₃.", "With spin–orbit coupling a gap in r²SCAN+rVV10 is usually too narrow, unless the bands are inverted, so it needn't be nearer the real one than the gap without."], "caution": "Some of these results are doubtful; see the notes after them.", "structure": {"cell": {"a": 4.331, "b": 13, "c": 6.187}, "sites": [["Al", "1a", 0, 0, 0], ["Al", "2g", 0, 0.3376, -0.0013], ["Al", "2h", 0.5, 0.1659, 0.5021], ["Sb", "1c", 0.5, 0, 0.2506], ["Sb", "2g", 0, 0.1683, 0.7535], ["Po", "1b", 0, 0.5, 0.7367], ["Po", "2h", 0.5, 0.3483, 0.2797]], "relaxed_in": "r²SCAN+rVV10", "starting_structure": "a guess, made by putting other elements into another crystal's structure, with its cell estimated from like compounds, by learned potentials and a fit to DFT's volumes"}, "values": {"electron_mass_mₑ": 0.19, "electron_masses_by_direction_mₑ": {"along a": 0.13, "along c": 0.21, "along b": 0.34}, "electron_density_of_states_mass_mₑ": 0.2, "effective_density_of_conduction_states_at_300_K_per_cm3": 2.3e+18, "conduction_bottom_at": "zone-boundary point k = (0, 0.5, 0.5)", "distance_to_the_next_conduction_band_eV": 0.22, "hole_mass_mₑ": 0.45, "hole_masses_by_direction_mₑ": {"along a": 0.17, "along c": 0.99, "along b": "over 50"}, "hole_density_of_states_mass_mₑ": 1.2, "effective_density_of_valence_states_at_300_K_per_cm3": 3.2e+19, "valence_top_at": "zone-boundary point k = (0, 0.5, 0)", "distance_to_the_next_valence_band_eV": 0.79}, "ground_state": {"method": "r²SCAN+rVV10", "program": "dft", "energy_above_hull_meV_per_atom": 10, "magnetic_order": "none"}, "notes_on_the_results": {"notes": ["Holes, whose edge lies at the zone-boundary point k = (0, 0.5, 0): 0.17 mₑ along a, 0.99 along c and 330 along b, with a harmonic mean of 0.45. Their density-of-states mass, with all bands and valleys, is 1.17 mₑ. At the edge's own wavevector, the next band lies 0.96 eV lower. Among the states within 0.1 eV of the edge, that vertical distance falls to about 0.79 eV.", "Spin–orbit coupling may invert these bands, which would make these masses false."]}, "run_times": {"this_property": ["r²SCAN+rVV10 single point with band energies, 6 runs (11 atoms, 64 k-points): from 26 s (bands at 42 k-points) to 82 s (bands at 320 k-points) on 16 vCPUs, summing to 5.6 min.", "BoltzTraP2, band interpolation and Boltzmann transport (11 atoms, 4 bands, 673 irreducible k-points): 14 s on 4 vCPUs (AMD EPYC).", "Together these used 91 vCPU-minutes."]}}